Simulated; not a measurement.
{"formula": "MgS", "space_group": "R3m", "property": "point defect", "of": {"defect": "Fe on Mg's site", "site": ["Mg", "3a", 0, 0, 0]}, "method": {"name": "HSE06 supercell at one k-point, with the atoms held where r²SCAN left them after a search in PBEsol, and corrected for its size", "program": "VASP 6.6.1, with our DFT code for the band gap and the permittivities, and pydefect 0.10.1 for the correction", "known_error": "Twelve levels of V to Ni in five semiconductors, none an oxide or halide, lay 0.2 eV too near the valence band on average and up to 0.75."}, "notes": ["VASP then ran HSE06 on five of the defect's structures and on the perfect cell, with the atoms held. Those are the states that were stable in r²SCAN or might become so, with any other spin that lay lowest in PBEsol but that neither of the two could hold, and the hybrid hasn't tested any other charge. The valence-band top is the perfect cell's highest level, moved by r²SCAN's step from its k-point to the true top, and the gap of 4.5 eV is HSE06's by our DFT code.", "Where Fe has a partly filled d or f shell, its levels are less sure, since its structures and spins come from semilocal functionals, and a hybrid too can misplace such a shell.", "An electron that might trap itself beside it wasn't sought. Only the nearest neighbours are listed, so longer bonds may be left out.", "The remaining notes are on the crystal's structure and ground state.", "The gap in r²SCAN is typically 20 to 30% too narrow, by our tests."], "caution": "Some of these results are doubtful; see the notes after them.", "values": {"host_band_gap_eV": 4.53, "stable_charges": [1, 0, -1], "transition_levels": [{"charges": "+1/0", "above_valence_band_eV": 1.31, "below_conduction_band_eV": 3.22}, {"charges": "0/-1", "above_valence_band_eV": 4.29, "below_conduction_band_eV": 0.24}]}, "structure": {"cell": {"a": 4.019, "c": 29.198}, "sites": [["Mg", "3a", 0, 0, 0], ["Mg", "3a", 0, 0, 0.2217], ["Mg", "3a", 0, 0, 0.4442], ["S", "3a", 0, 0, 0.084], ["S", "3a", 0, 0, 0.306], ["S", "3a", 0, 0, 0.5282]], "relaxed_in": "r²SCAN", "starting_structure": "a calculated one from the Alexandria database"}, "ground_state": {"method": "r²SCAN", "program": "our DFT code", "energy_above_hull_meV_per_atom": 26, "magnetic_order": "none"}, "notes_on_the_results": {"notes": ["Charges from +4 to −2 were calculated, in a supercell of 48 atoms whose images lie 10.6 Å apart. There, at one mean-value k-point, away from Γ, VASP relaxed 36 defect structures with PBEsol, and then, with r²SCAN, the best at each charge that the defect held. A relaxation stops, often at its first step in the second functional, once it is predicted to gain under 4 meV more in the first or 8 meV in the second, and that gain is counted. One that runs out of steps may have up to 50 meV left. The size correction (after Kumagai and Oba) uses a static permittivity of 6.2 to 6.5 by axis. Of three sites it is on the one that is lowest at a charge of 0, by 0.01 and 0.03 eV in PBEsol. Its other charges were started only there, and on another site its levels may differ.", "As the Fermi level rises through the gap, the defect's charge goes from +1 to 0, then −1. (+1/0) lies 1.31 eV above the valence-band top and 3.22 eV below the conduction-band bottom. (0/−1) lies 4.29 eV above the valence-band top and 0.24 eV below the conduction-band bottom.", "Counting from the valence-band top, the study from r²SCAN's energies, in the same gap, has (+1/0) at 1.80 eV; (0/−1) at 4.05 eV.", "At a charge of 0, with four unpaired electrons and 97% of the atoms' spin on one Fe, it has 4 S at 2.38 Å, where Mg had 4 S at 2.45 Å. At a charge of −1, with three unpaired electrons and 100% of the atoms' spin on one Fe, it has 4 S at 2.39 Å, where Mg had 4 S at 2.45 Å. At a charge of +1, with five unpaired electrons and 88% of the atoms' spin on one Fe, it has 4 S at 2.31 Å, where Mg had 4 S at 2.45 Å.", "In HSE06 some of the charge is in a band at a charge of +4, so that state is left out.", "HSE06 often makes so wide a gap too narrow, by a few tenths of an eV or, in the widest, by over 2 eV, so levels may lie further from one edge or both than is given, and one just inside the true gap may be missed.", "The remaining notes are on the crystal's structure and ground state.", "The crystal lies 26 meV per atom above another structure of this formula, a measured one (COD 9008672) in space group Fm-3m."]}, "run_times": {"this_property": ["Our DFT code, r²SCAN single point (6 atoms, 100 k-points): 4 s on 4 vCPUs (AMD EPYC).", "Our DFT code, HSE06 single point with band energies (6 atoms, 49 k-points, bands at 1 k-point): 17 s on 16 vCPUs (AMD EPYC).", "Our DFT code, r²SCAN single point with band energies (6 atoms, 147 k-points, bands at 4 k-points): 5 s on 4 vCPUs (AMD EPYC).", "Our DFT code, r²SCAN DFPT Γ-point phonons, permittivity and Born charges with their ground state (6 atoms, 100 k-points, further k-points of its own for the field's response): 11 s on 16 vCPUs (AMD EPYC).", "pydefect, finite-size charge corrections, 41 runs: 1 to 3 s each on 4 vCPUs, summing to 91 s.", "Its runs, timed or not, include those on the perfect crystal, and the semilocal search for the defect's structures."]}}